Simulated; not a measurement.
{"material": "amorphous SiO₂/largely crystalline HfO₂ with an oxide layer of 50% Tm and 50% Y", "family": "dipole layers between amorphous silica and largely crystalline hafnia", "design": {"dopant": "Y", "codopant": "Tm", "share": 50}, "added_cations_1e14_per_cm2": {"Tm": 3.63, "Y": 3.63}, "method": "Learned potentials made this structure. NEP89 quenched the two films, and PET-MAD relaxed them, and then, with every mass set to 25 u, melted the middle of the stack at 5000 K, held it at 3200 K for 4.5 ps, cooled it to 1400 K in 9 ps and then to 100 K, and relaxed it. r²SCAN in our DFT code at 500 eV (PAW, Γ point, dipole correction) then relaxed it for up to 12 steps, towards 0.12 eV/Å. Atoms tagged 0 stayed where the potentials put them, and those tagged 2 moved as one body. The undoped stacks' and crystalline oxides' values were calculated beforehand in our DFT code, with the same PAW files. A threshold shift is the vacuum step of a blank, which is the same stack with a layer of HfO₂, less this stack's. The learned potential is poor for open 4f shells, so it melted Lu in place of Tm, and only the DFT relaxation tells the two apart. There Tm is trivalent, with its 4f electrons held in the core, so their levels are left out of the gap.", "check_against_measurements": "This method missed its check: for six elements, differences between mean shifts were 0.32 V off, where 0.25 was allowed and predicting no change gives 0.44. That supports a large change's direction, and not its size. The other quantities are unchecked. No measured shift was compared for Tm. Measured with Y alone, in other stacks: −0.14 V for 0.1 nm of its oxide, and −0.22 V for 0.7 nm (Zheng et al., IEEE Transactions on Electron Devices, 2022).", "limits": "There is no silicon channel, gate metal or fixed charge, and the layer was put at the interface by hand. The potentials have no explicit long-range electrostatics. PET-MAD's energies favour large dipoles more than r²SCAN's do, so it probably exaggerates differences between layers. The slab's free faces can set its gap. The melt's height is fixed by an assumed volume for each oxide, which the added thickness mostly repeats.", "note": "This is one small glass. Its step scatters from glass to glass by 0.6 to 1.2 V, depending on the layer, so only the mean of many is a prediction. A state's shares are as our DFT code divides it among the atoms, and another division would give other shares.", "caution": "Some of these results are doubtful; see the notes after them.", "zero_of_the_shifts": "The blank only adds HfO₂ to HfO₂, which should shift nothing, yet its vacuum step lies 0.26 ± 0.05 V from that of the stack with no layer, for an unknown cause. So the zero of these shifts is unsure by about that much, and those from the blank were mostly more negative than the measured ones.", "threshold_shift_of_all_cells_V": {"mean": -0.305, "standard_error": 0.077, "cells": 127, "mean_from_the_stack_with_no_layer": -0.043}, "r2SCAN": {"vacuum_step_hafnia_less_silica_eV": -1.776, "slab_gap_eV": 4.142, "highest_filled_state_shares": {"Si": 0.02, "O": 0.95, "Hf": 0.0, "Tm": 0.0, "Y": 0.02}, "lowest_empty_state_shares": {"Si": 0.01, "O": 0.48, "Hf": 0.29, "Tm": 0.02, "Y": 0.2}, "threshold_shift_V": 0.383, "largest_force_left_eV_per_angstrom": 0.361, "dopants": {"Tm": {"effective_coordination_number": 5.85, "oxygen_bond_angstrom": 2.264, "share_of_its_oxygens_on_Si": 0.21, "share_of_its_oxygens_on_Hf": 0.84}, "Y": {"effective_coordination_number": 5.05, "oxygen_bond_angstrom": 2.271, "share_of_its_oxygens_on_Si": 0.28, "share_of_its_oxygens_on_Hf": 0.78}}, "Si_O_Si_bridges": 43, "oxygens_on_one_Si": 10, "O_O_bonds": 0}, "structure_from_the_learned_potentials": {"cell_angstrom": [10.5, 10.5, 29.0], "elements": "Si O O O O O O O O O Si Si O Si O O O O O Si O O Si Si Si O O Si O O O O O Si Si Si Si O O O Si O Si O O Si O Si O O O O O O O Si Si O O Si O Si Si O O Si O O O O O Si Hf Hf O Hf Hf O O O Hf O Hf O O O O O O O O O O O Hf Hf O O O O O O O O O O O Hf O O O Hf O Hf Hf O Hf O O Hf O Hf Hf O O Hf O O Hf O O Hf Hf O Hf O O O Hf O Hf O O Hf O O Tm O O O Tm O Tm O O Y Tm O O Y Y O O Y", "tags": "01001000000011111010000110011010001111010101011010101011001001100001111011121212221222222221112211222112122112121211121212221112211121211112122111111111111111111111", "positions_angstrom": [[1.001, 0.464, 6.25], [0.215, 9.73, 10.548], [0.733, 9.462, 5.623], [10.414, 1.648, 5.908], [2.785, 8.671, 13.19], [9.079, 9.995, 8.587], [3.467, 5.588, 7.462], [7.79, 6.24, 5.262], [2.524, 7.428, 5.637], [0.857, 7.606, 7.575], [3.625, 1.691, 6.714], [9.263, 5.832, 5.844], [7.852, 0.821, 12.401], [4.379, 8.796, 13.417], [6.133, 2.622, 12.662], [8.446, 3.532, 12.182], [7.002, 5.804, 12.053], [1.061, 4.887, 7.811], [0.536, 1.495, 12.658], [0.24, 6.236, 8.204], [2.949, 3.075, 7.2], [9.174, 3.035, 7.941], [0.988, 7.881, 5.972], [8.232, 4.986, 11.448], [3.6, 2.957, 10.596], [4.939, 6.402, 5.314], [7.831, 2.153, 5.884], [0.819, 2.293, 11.248], [0.413, 6.253, 9.806], [4.55, 7.909, 7.394], [4.788, 1.995, 10.031], [6.599, 3.22, 7.941], [0.977, 0.293, 7.856], [2.572, 4.368, 8.074], [7.485, 2.27, 11.79], [0.001, 0.141, 9.238], [0.505, 5.602, 11.299], [7.244, 9.079, 10.462], [10.41, 6.859, 5.252], [5.276, 8.161, 12.141], [3.802, 6.824, 6.429], [7.565, 2.307, 10.155], [9.294, 2.764, 6.318], [8.116, 4.743, 9.812], [5.089, 1.95, 6.046], [5.672, 8.601, 10.64], [3.064, 4.098, 9.574], [7.906, 3.385, 8.919], [2.388, 1.964, 10.946], [3.947, 0.714, 7.947], [4.072, 2.634, 14.326], [9.305, 6.053, 7.469], [10.473, 1.67, 9.974], [6.349, 5.993, 7.424], [0.733, 3.962, 11.293], [4.91, 3.534, 13.236], [7.565, 9.588, 8.918], [6.233, 4.165, 5.487], [1.481, 6.508, 12.222], [6.339, 5.727, 5.817], [6.504, 0.295, 8.692], [4.978, 0.601, 9.192], [1.559, 7.546, 13.524], [2.498, 0.951, 5.802], [7.126, 8.416, 7.899], [6.422, 2.822, 6.354], [9.533, 4.225, 5.592], [9.515, 5.86, 11.875], [5.548, 7.283, 9.705], [4.012, 3.802, 11.912], [4.685, 9.814, 10.174], [5.906, 7.376, 8.129], [1.566, 2.872, 19.654], [8.736, 3.168, 19.585], [8.802, 4.064, 17.75], [8.805, 6.994, 23.319], [6.953, 0.136, 14.406], [1.801, 8.249, 21.735], [3.694, 6.728, 19.813], [1.805, 0.274, 21.93], [3.554, 9.661, 22.219], [5.304, 8.249, 21.737], [6.665, 6.881, 13.682], [0.057, 5.845, 23.743], [3.554, 3.038, 23.69], [8.804, 5.522, 21.933], [0.054, 8.284, 23.692], [5.302, 2.998, 21.734], [7.05, 3.037, 23.689], [7.054, 8.287, 23.694], [3.555, 0.598, 23.743], [5.094, 9.161, 18.036], [3.524, 9.364, 20.061], [0.032, 6.944, 19.734], [3.554, 4.41, 22.218], [0.054, 9.659, 22.221], [10.485, 4.245, 20.097], [5.651, 3.86, 17.862], [0.055, 3.036, 23.688], [7.053, 0.597, 23.748], [1.805, 2.999, 21.734], [7.032, 9.513, 16.062], [1.977, 6.535, 18.002], [3.555, 5.847, 23.746], [1.688, 4.02, 18.122], [8.803, 8.249, 21.737], [5.306, 0.273, 21.929], [0.311, 0.12, 18.339], [9.038, 7.036, 17.558], [5.303, 5.524, 21.93], [10.234, 1.814, 19.285], [7.054, 9.66, 22.223], [2.163, 1.099, 19.039], [1.806, 6.994, 23.317], [5.584, 2.881, 19.593], [7.031, 6.95, 19.234], [4.748, 2.492, 16.357], [8.803, 0.273, 21.934], [7.715, 8.616, 13.67], [5.305, 1.744, 23.317], [4.91, 7.655, 14.473], [8.804, 1.745, 23.318], [5.304, 6.994, 23.319], [7.052, 5.848, 23.743], [3.35, 1.016, 16.352], [3.485, 10.4, 18.099], [7.044, 4.233, 20.127], [0.055, 0.597, 23.744], [1.805, 1.746, 23.317], [7.048, 9.368, 20.025], [0.095, 9.433, 20.076], [1.874, 7.896, 19.594], [7.053, 4.41, 22.218], [9.014, 9.636, 17.975], [0.055, 4.41, 22.218], [0.402, 0.991, 16.542], [3.612, 3.823, 19.928], [2.038, 6.697, 14.791], [5.311, 7.966, 19.633], [1.807, 5.524, 21.927], [8.85, 8.107, 19.443], [3.55, 8.288, 23.689], [8.803, 2.999, 21.735], [3.476, 5.202, 18.29], [4.942, 1.394, 18.314], [8.982, 0.306, 14.719], [8.783, 8.411, 15.695], [3.57, 4.139, 16.433], [1.803, 9.216, 17.981], [7.524, 6.476, 15.411], [7.067, 5.724, 17.457], [0.32, 3.242, 15.043], [0.078, 5.53, 18.132], [4.887, 6.329, 17.3], [0.194, 8.41, 13.789], [1.775, 1.842, 14.788], [3.875, 5.969, 15.355], [5.027, 10.208, 13.767], [6.611, 1.735, 15.762], [9.774, 10.046, 12.528], [6.871, 10.483, 18.039], [5.274, 4.939, 14.004], [7.32, 1.777, 19.287], [9.266, 2.271, 15.884]]}, "structure_after_r2SCAN": {"cell_angstrom": [10.5, 10.5, 29.0], "elements": "Si O O O O O O O O O Si Si O Si O O O O O Si O O Si Si Si O O Si O O O O O Si Si Si Si O O O Si O Si O O Si O Si O O O O O O O Si Si O O Si O Si Si O O Si O O O O O Si Hf Hf O Hf Hf O O O Hf O Hf O O O O O O O O O O O Hf Hf O O O O O O O O O O O Hf O O O Hf O Hf Hf O Hf O O Hf O Hf Hf O O Hf O O Hf O O Hf Hf O Hf O O O Hf O Hf O O Hf O O Tm O O O Tm O Tm O O Y Tm O O Y Y O O Y", "tags": "01001000000011111010000110011010001111010101011010101011001001100001111011121212221222222221112211222112122112121211121212221112211121211112122111111111111111111111", "positions_angstrom": [[1.001, 0.464, 6.25], [0.367, 9.634, 10.446], [0.733, 9.462, 5.623], [10.414, 1.648, 5.908], [2.777, 8.565, 13.205], [9.079, 9.995, 8.587], [3.467, 5.588, 7.462], [7.79, 6.24, 5.262], [2.524, 7.428, 5.637], [0.857, 7.606, 7.575], [3.625, 1.691, 6.714], [9.263, 5.832, 5.844], [8.018, 0.754, 12.272], [4.38, 8.679, 13.374], [6.257, 2.649, 12.435], [8.609, 3.44, 12.138], [6.976, 5.602, 11.902], [1.061, 4.887, 7.811], [0.544, 1.614, 12.742], [0.24, 6.236, 8.204], [2.949, 3.075, 7.2], [9.174, 3.035, 7.941], [0.988, 7.881, 5.972], [8.316, 4.9, 11.418], [3.591, 2.926, 10.553], [4.939, 6.402, 5.314], [7.831, 2.153, 5.884], [0.825, 2.297, 11.265], [0.358, 6.275, 9.797], [4.55, 7.909, 7.394], [4.787, 1.976, 10.01], [6.599, 3.22, 7.941], [0.977, 0.293, 7.856], [2.572, 4.368, 8.074], [7.619, 2.208, 11.697], [0.027, 0.101, 9.216], [0.512, 5.574, 11.245], [7.199, 9.062, 10.446], [10.41, 6.859, 5.252], [5.186, 8.028, 12.061], [3.802, 6.824, 6.429], [7.629, 2.26, 10.085], [9.294, 2.764, 6.318], [8.219, 4.715, 9.791], [5.089, 1.95, 6.046], [5.636, 8.564, 10.6], [3.035, 4.079, 9.567], [7.906, 3.385, 8.919], [2.381, 1.941, 10.943], [3.947, 0.714, 7.947], [4.297, 2.352, 14.01], [9.305, 6.053, 7.469], [10.453, 1.584, 10.054], [6.349, 5.993, 7.424], [0.738, 3.949, 11.221], [5.013, 3.468, 13.057], [7.565, 9.588, 8.918], [6.233, 4.165, 5.487], [1.578, 6.435, 12.089], [6.339, 5.727, 5.817], [6.504, 0.295, 8.692], [4.976, 0.581, 9.183], [1.604, 7.384, 13.428], [2.498, 0.951, 5.802], [7.126, 8.416, 7.899], [6.422, 2.822, 6.354], [9.533, 4.225, 5.592], [9.55, 5.816, 11.907], [5.533, 7.238, 9.687], [4.034, 3.808, 11.827], [4.661, 9.79, 10.155], [5.906, 7.376, 8.129], [1.853, 2.174, 19.141], [9.111, 2.566, 19.034], [9.014, 3.43, 17.178], [9.152, 6.264, 22.749], [7.151, -0.248, 14.052], [2.148, 7.518, 21.165], [3.904, 6.037, 19.394], [2.151, -0.456, 21.359], [3.9, 8.93, 21.648], [5.65, 7.518, 21.167], [6.59, 6.686, 13.48], [0.404, 5.114, 23.172], [3.9, 2.307, 23.12], [9.151, 4.792, 21.363], [0.401, 7.554, 23.121], [5.649, 2.268, 21.163], [7.397, 2.306, 23.119], [7.4, 7.557, 23.124], [3.902, -0.133, 23.173], [5.418, 8.547, 17.51], [3.848, 8.684, 19.468], [0.445, 6.218, 18.959], [3.901, 3.679, 21.648], [0.401, 8.929, 21.651], [10.832, 3.55, 19.554], [5.812, 3.308, 17.434], [0.401, 2.306, 23.118], [7.4, -0.133, 23.178], [2.151, 2.269, 21.163], [7.265, 9.138, 15.676], [2.491, 5.899, 17.276], [3.901, 5.116, 23.176], [2.083, 3.344, 17.63], [9.15, 7.518, 21.167], [5.653, -0.457, 21.359], [0.641, -0.464, 17.719], [9.371, 6.385, 16.93], [5.65, 4.793, 21.36], [10.54, 1.116, 18.822], [7.4, 8.929, 21.653], [2.46, 0.4, 18.548], [2.152, 6.264, 22.747], [5.955, 2.199, 19.108], [7.472, 6.295, 18.752], [5.088, 2.043, 15.922], [9.15, -0.458, 21.364], [7.752, 8.352, 13.309], [5.651, 1.014, 22.747], [4.887, 7.536, 14.432], [9.15, 1.015, 22.748], [5.65, 6.264, 22.749], [7.399, 5.118, 23.173], [3.584, 0.705, 16.014], [3.829, 9.8, 17.582], [7.386, 3.581, 19.564], [0.401, -0.133, 23.174], [2.152, 1.016, 22.746], [7.387, 8.662, 19.49], [0.475, 8.735, 19.457], [2.185, 7.249, 18.971], [7.399, 3.68, 21.648], [9.394, 8.974, 17.375], [0.402, 3.68, 21.648], [0.632, 0.838, 16.126], [3.945, 3.092, 19.476], [1.978, 6.435, 14.658], [5.619, 7.211, 18.988], [2.153, 4.794, 21.356], [9.286, 7.386, 18.838], [3.897, 7.558, 23.118], [9.15, 2.268, 21.164], [3.868, 4.498, 17.958], [5.33, 0.75, 17.826], [9.174, -0.036, 14.464], [9.028, 7.968, 15.245], [3.81, 3.75, 15.948], [2.145, 8.63, 17.313], [7.655, 6.159, 15.02], [7.442, 5.148, 16.968], [0.465, 3.536, 15.276], [0.517, 4.828, 17.033], [5.317, 5.866, 17.217], [0.218, 8.208, 13.664], [2.098, 2.182, 14.998], [3.865, 5.881, 15.373], [5.123, 10.064, 13.647], [6.939, 1.491, 15.287], [10.048, 10.023, 12.43], [7.224, 9.854, 17.682], [5.288, 4.853, 13.883], [7.687, 1.154, 18.814], [9.397, 2.01, 15.315]]}, "notes_on_the_results": {"known_limit": "Where our DFT code holds a lanthanide's 4f shell in the core, it uses pslibrary's PAW files with an added f projector. That projector was set by agreement with VASP, so a repeat in VASP isn't wholly independent. "}, "run_times": ["melt and quench of 2 cells with the learned potential PET-MAD, 64 runs (164 atoms): 2,358 to 5,002 s each on 4 vCPUs (AMD EPYC, Intel Xeon).", "r²SCAN relaxation in our DFT code, 128 runs (164 atoms): 153 to 1,364 s each on 16 vCPUs (AMD EPYC, Intel Xeon).", "HSE06 single point in our DFT code, 4 runs (164 atoms): 832 to 1,126 s each on 16 vCPUs (AMD EPYC, Intel Xeon)."]}